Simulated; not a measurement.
{"formula": "Ba2LaCu2TaO8", "space_group": "P4/mmm", "property": "lattice thermal conductivity", "of": {"temperature_K": 300}, "method": {"name": "harmonic phonons by finite displacements in r²SCAN", "program": "Our DFT code for the forces and phonopy 4.13 for the interpolation, with our own scripts for the force constants and sums", "known_error": "In our tests of r²SCAN, 11 of 136 crystals with a measured structure had an imaginary mode, and in 7 crystals whose lowest mode was at 20i to 73i cm⁻¹, VASP's lay within 9 cm⁻¹ of it."}, "notes": ["The values leave out spin–orbit coupling.", "The remaining notes are on the crystal's structure and ground state.", "r²SCAN can choose the wrong magnetic order, or give one to a crystal that really has none."], "caution": "Some of these results are doubtful; see the notes after them.", "values": {"conductivity_W_per_m_K": null}, "structure": {"cell": {"a": 3.971, "c": 12.07}, "sites": [["Ba", "2g", 0, 0, 0.3055], ["La", "1a", 0, 0, 0], ["Cu", "2h", 0.5, 0.5, 0.1447], ["Ta", "1d", 0.5, 0.5, 0.5], ["O", "2e", 0, 0.5, 0.5], ["O", "2h", 0.5, 0.5, 0.3373], ["O", "4i", 0, 0.5, 0.1303]], "relaxed_in": "r²SCAN", "starting_structure": "a calculated one from the Materials Project"}, "ground_state": {"method": "r²SCAN", "program": "our DFT code", "energy_above_hull_meV_per_atom": 0, "magnetic_order": "antiferromagnetic"}, "notes_on_the_results": {"notes": ["No conductivity was calculated, since the Boltzmann equation needs every phonon to be real.", "There are imaginary modes at 2 of the 6 wavevectors that were calculated. The lowest calculated mode is 95i cm⁻¹ at A. It has 100% of its kinetic energy on O, and moves the atoms mostly perpendicular to c. O moves furthest. So the crystal would distort at 0 K, unless zero-point motion prevents it. Heat can make such a structure stable, which harmonic phonons can't show.", "The remaining notes are on the crystal's structure and ground state.", "Without a U, the gap in r²SCAN of a compound with moments on an open d shell can be several times too narrow."]}, "run_times": {"this_property": ["Our DFT code, r²SCAN single point, 44 runs (spin-polarised): from 39 s (28 atoms, 144 k-points) to 5.4 min (56 atoms, 72 k-points) on 16 vCPUs (AMD EPYC), summing to 2.1 h.", "Our DFT code, PBEsol+U single point, 3 runs (28 atoms, spin-polarised): from 19 s (32 k-points) to 40 s (100 k-points) on 4 vCPUs (AMD EPYC), summing to 94 s.", "Our DFT code, PBEsol+U single point (28 atoms, 128 k-points, spin-polarised): 17 s on 16 vCPUs (AMD EPYC).", "Our DFT code, PBEsol+U search for the lowest filling of the orbitals (28 atoms, 8 k-points, spin-polarised, light settings): 16 s on 4 vCPUs (AMD EPYC).", "Our DFT code, PBEsol+U relaxation (28 atoms, 75 k-points, spin-polarised, 6 steps): 19 s on 16 vCPUs (AMD EPYC).", "Our DFT code, PBEsol+U single point with band energies, 3 runs (28 atoms, 100 k-points, spin-polarised): from 10 s (bands at 10 k-points) to 29 s (bands at 60 k-points) on 16 vCPUs (AMD EPYC), summing to 59 s.", "Our DFT code, PBEsol+U DFPT permittivity and Born charges with their ground state (28 atoms, 64 k-points, 240-point k-mesh for the field's response in a reduced basis, spin-polarised): 11 min on 32 vCPUs (AMD EPYC).", "phonopy, phonon spectrum and thermal properties from given force constants (14 atoms): 2 s on 4 vCPUs (AMD EPYC).", "phonopy, phonon density of states from given force constants (14 atoms): 2 s on 4 vCPUs (AMD EPYC).", "Together these used 40 vCPU-hours."]}}